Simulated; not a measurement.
{"formula": "Ge2TeSe", "space_group": "Pm", "property": "point defect", "of": {"defect": "F on Se's site"}, "method": {"name": "HSE06 supercell at one k-point, with the atoms held where r²SCAN+rVV10 left them after a search in PBEsol, and corrected for its size", "program": "VASP 6.6.1, with our DFT code for the band gap and the permittivities, our DFT code for the step to the valence-band top, and pydefect 0.10.1 for the correction", "known_error": "Twenty donors' levels were 0.13 eV from measured ones on average, but the eight deeper than 0.1 eV were 0.3 off and the worst 1.2; those tests had no host whose gap r²SCAN closes. Any check of this hybrid's levels against measurement, here or in the notes, used r²SCAN's step from the supercell's highest filled level to the valence-band top. None was repeated with the hybrid's own step, which is used here. That step is calculated in our DFT code, and is taken to be the same in VASP. At its one k-point the perfect supercell has relaxed to a structure that differs by 0.06 Å (root mean square) from the crystal's own cell. The band edges are that cell's, and the supercell's may differ, so the levels' places in the gap are less sure."}, "notes": ["Charges from +1 to −1 were calculated, in a supercell of 48 atoms whose images lie 11.1 Å apart. There, at one mean-value k-point, away from Γ, VASP relaxed nine defect structures with PBEsol, and then, with r²SCAN+rVV10, the best at each charge that the defect held. A relaxation stops, often at its first step in the second functional, once it is predicted to gain under 4 meV more in the first or 8 meV in the second, and that gain is counted. One that runs out of steps may have up to 50 meV left. The size correction (after Kumagai and Oba) uses a static permittivity of 37 to 99 by axis, from our DFT code's perturbation theory with r²SCAN. That functional gives this crystal next to no gap, so the permittivity is a rough one, from a coarse k-mesh that avoids the points of high symmetry.", "A shallow level's depth isn't the hybrid's own, since the model takes its mass and permittivity from the study in r²SCAN."], "caution": "Some of these results are doubtful; see the notes after them.", "values": {"host_band_gap_eV": 0.2, "stable_charges": [0, -1], "transition_levels": [{"charges": "0/-1", "above_valence_band_eV": 0.0, "below_conduction_band_eV": 0.2, "kind": "shallow acceptor"}]}, "structure": {"cell": {"a": 4.276, "b": 4.045, "c": 5.91, "beta": 94.32}, "sites": [["Ge", "1a", 0, 0, 0], ["Ge", "1b", 0.4645, 0.5, 0.4688], ["Te", "1a", 0.9223, 0, 0.5162], ["Se", "1b", 0.3965, 0.5, 0.03]], "relaxed_in": "r²SCAN+rVV10", "starting_structure": "an ordered model of a disordered alloy, made by putting other elements into a structure from the Materials Project or the Crystallography Open Database and relaxing it with the learned potential PET-OMat"}, "ground_state": {"method": "r²SCAN+rVV10", "program": "our DFT code", "energy_above_hull_meV_per_atom": 58, "magnetic_order": "none"}, "notes_on_the_results": {"notes": ["VASP then ran HSE06 on four of the defect's structures and on the perfect cell, with the atoms held. Those are the states that were stable in r²SCAN or might become so, and the hybrid hasn't tested any other charge. The valence-band top is the perfect cell's highest level, moved by HSE06's own step from its k-point to the true top, and the gap of 0.2 eV is HSE06's by our DFT code. Spin–orbit coupling is left out, and may narrow that gap by up to a few tenths of an eV. The step from the perfect cell's highest filled level to the valence-band top is 0.55 eV, by two HSE06 runs in our DFT code on r²SCAN+rVV10's structures: the perfect supercell at its one k-point, and the crystal's own cell on a k-mesh. Having only one k-point shifts that level, usually downwards through the exact exchange, and counting the step from it cancels that error.", "As the Fermi level rises through the gap, the defect's charge goes from 0 to −1. (0/−1) is shallow: no deeper state of its hole was found, and a hydrogen-like model with a calculated band mass of 0.11 free-electron masses binds it by under 0.01 eV. No positive state was found to be stable in the gap (though the crossing (+1/−1) lies only 0.04 eV inside the valence band).", "Counting from the valence-band top, the study from r²SCAN+rVV10's energies, in the same gap, has (0/−1) shallow, under 0.01 eV from the valence-band top by a hydrogen-like model.", "At a charge of −1, it has 2 Ge at 1.90 to 2.46 Å, where Se had 3 Ge at 2.59 to 2.64 Å, and lies 1.0 Å off the site, and one Ge atom has moved 0.9 Å towards the defect's site.", "With so narrow a gap in r²SCAN the bands are far from parabolic, so the band mass is rough, and so is a shallow level's depth. Only the nearest neighbours are listed, so longer bonds may be left out.", "The remaining notes are on the crystal's structure and ground state.", "The ground state's bands, in r²SCAN+rVV10, touch or overlap only slightly, and that functional can close a real gap."]}, "run_times": {"this_property": ["Our DFT code, r²SCAN single point, 2 runs (4 atoms): 5 s (90 k-points) and 8 s (350 k-points) on 4 vCPUs (AMD EPYC).", "Our DFT code, r²SCAN single point with band energies, 6 runs (4 atoms): from 6 s (216 k-points, bands at 20 k-points) to 15 s (216 k-points, bands at 339 k-points) on 4 vCPUs (AMD EPYC), summing to 53 s.", "Our DFT code, r²SCAN single point with band energies (4 atoms, 216 k-points, bands at 2,024 k-points): 24 s on 16 vCPUs (AMD EPYC).", "Our DFT code, HSE06 single point with band energies, 4 runs (4 atoms, 168 k-points): from 54 s (bands at 3 k-points) to 3.1 min (bands at 9 k-points) on 16 vCPUs, summing to 6.4 min.", "Our DFT code, r²SCAN DFPT permittivity and Born charges with their ground state (4 atoms, 72 k-points): 79 s on 4 vCPUs (AMD EPYC).", "Our DFT code, r²SCAN DFPT Γ-point phonons with their ground state (4 atoms, 72 k-points): 3.1 min on 4 vCPUs (AMD EPYC).", "pydefect, finite-size charge corrections, 10 runs: 3 s each on 4 vCPUs (AMD EPYC), summing to 30 s.", "Our DFT code, HSE06 single point of the perfect supercell for the step to the valence-band top (48 atoms, 1 k-point): 38 s on 16 vCPUs (Intel Xeon).", "Our DFT code, HSE06 single point with band edges for the step to the valence-band top (4 atoms, 180 k-points): 15 s on 16 vCPUs (Intel Xeon).", "Its runs, timed or not, include those on the perfect crystal, and the semilocal search for the defect's structures."]}}